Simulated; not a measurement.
{"formula": "Na2BaPbO4", "space_group": "I-42m", "property": "dielectric response", "method": {"name": "r²SCAN perturbation theory, at 0 K", "program": "dft", "known_error": "In our tests of r²SCAN on salts of Pb or Bi, without spin–orbit coupling, the static permittivity was typically 17% from the measured one and up to 68% (12 crystals), and no electronic permittivity under 10 was compared with a measurement."}, "notes": ["The indices and the reflectance, at normal incidence, hold well below the gap and above the vibrations, and the polarisability is by Clausius and Mossotti's relation. A single permittivity is a mean over directions, and the single index and the reflectance follow from the mean electronic permittivity. The principal indices are listed lowest first, and the birefringence is their spread.", "Tensors have x along a and y in the plane of a and b, and a Born tensor is that of the atom at its site's listed position, with a row for each direction of the field.", "The listed frequencies are harmonic, at Γ and transverse, with each degenerate set given once. Stability away from Γ wasn't calculated.", "The static permittivity is for a cell that keeps its shape, so it leaves out any part from a piezoelectric strain.", "The remaining notes are on the crystal's structure and ground state.", "The gap in r²SCAN is typically 20 to 30% too narrow, by our tests."], "caution": "Some of these results are doubtful; see the notes after them.", "values": {"static_permittivity": 13.4, "electronic_permittivity": 3.72, "ionic_permittivity": 9.67, "refractive_index": 1.93, "principal_refractive_indices": [1.928, 1.928, 1.929], "birefringence": 0.001, "reflectance_below_the_gap": 0.1, "electronic_polarisability_Å3_per_formula_unit": 15.0, "static_permittivity_tensor": [[12.0, 0, 0], [0, 12.0, 0], [0, 0, 16.2]], "electronic_permittivity_tensor": [[3.72, 0, 0], [0, 3.72, 0], [0, 0, 3.72]], "born_charges_e": [{"site": "Na", "mean": 1.01, "tensor": [[1.03, 0.17, 0], [-0.17, 1.03, 0], [0, 0, 0.98]]}, {"site": "Ba", "mean": 2.68, "tensor": [[2.76, 0, 0], [0, 2.76, 0], [0, 0, 2.52]]}, {"site": "Pb", "mean": 3.31, "tensor": [[3.27, 0, 0], [0, 3.27, 0], [0, 0, 3.37]]}, {"site": "O", "mean": -2.0, "tensor": [[-2.03, -0.6, 0.02], [-0.6, -2.03, 0.02], [0.17, 0.17, -1.96]]}], "infrared_active_frequencies_cm-1": [103, 104, 154, 173, 188, 192, 263, 368, 507, 518], "permittivity_that_each_adds": [2.25, 1.64, 0.24, 1.74, 0.2, 2.1, 0.0, 0.85, 0.17, 0.48], "other_optical_frequencies_cm-1": [183, 194, 329, 333, 554], "highest_polar_longitudinal_frequency_cm-1": 588}, "structure": {"cell": {"a": 5.997, "c": 7.369}, "sites": [["Na", "4d", 0, 0.5, 0.25], ["Ba", "2a", 0, 0, 0], ["Pb", "2b", 0, 0, 0.5], ["O", "8i", 0.2065, 0.2065, 0.3473]], "relaxed_in": "r²SCAN", "starting_structure": "a calculated one from the Alexandria database"}, "ground_state": {"method": "r²SCAN", "program": "dft", "energy_above_hull_meV_per_atom": 48, "magnetic_order": "none"}, "notes_on_the_results": {"notes": ["Of the 9.67 that the ions add to the mean permittivity, 2.25 comes from the vibration at 103 cm⁻¹ (kinetic energy 66% Ba and 27% Pb), 2.10 from that at 192 cm⁻¹ (80% O and 19% Pb) and 1.74 from that at 173 cm⁻¹ (93% O). The polar vibrations' mean frequency, weighted by what each adds and taken over inverse squares, is 139 cm⁻¹.", "The lowest optical vibration's kinetic energy is 66% Ba and 27% Pb, and the highest one's 100% O.", "The stiffness against its softest strain is too small, or too uncertain, to tell whether the structure is mechanically stable."]}, "run_times": {"this_property": ["r²SCAN DFPT Γ-point phonons, permittivity and Born charges with their ground state (8 atoms, 5×5×5 k-mesh, 6×6×6 k-mesh for the field's response in a reduced basis): 3.0 min on 16 vCPUs (Intel Xeon)."]}}